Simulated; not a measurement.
{"formula": "YScO2S", "space_group": "P2_1/m", "property": "spin–orbit splittings at the band edges", "method": {"name": "r²SCAN with spin–orbit coupling", "program": "dft", "known_error": "In our tests on 11 semiconductors with no atom heavier than tellurium, r²SCAN's split-off energies were typically 5% under the measured ones (in Carrier and Wei, arXiv:cond-mat/0403409), while its gaps are usually too narrow, and its spin splittings have had only one test against measurement (Sakano et al., arXiv:1205.3005)."}, "notes": ["The bands, and so the gap, were made self-consistent with spin–orbit coupling, with no atom moved.", "The crystal has an inversion, which with time reversal keeps every level twofold, so no band's spins are split.", "Coordinates of k are in the reciprocal axes of the conventional cell.", "The remaining notes are on the crystal's structure and ground state.", "The gap in r²SCAN is typically 20 to 30% too narrow, by our tests."], "structure": {"cell": {"a": 6.339, "b": 3.925, "c": 7.295, "beta": 113.56}, "sites": [["Y", "2e", 0.1925, 0.25, 0.4417], ["Sc", "2e", 0.1609, 0.25, 0.9396], ["O", "2e", 0.9591, 0.25, 0.0985], ["O", "2e", 0.9935, 0.25, 0.6365], ["S", "2e", 0.5216, 0.25, 0.268]], "relaxed_in": "r²SCAN", "starting_structure": "a calculated one from the Alexandria database"}, "values": {"r²SCAN_gap_without_the_coupling_eV": 3.29, "r²SCAN_gap_with_the_coupling_eV": 3.29, "valence_top_at": "Γ", "conduction_bottom_at": "near k = (0.49, 0.44, −0.51)", "valence_spin_splitting_meV": 0, "valence_spin_splitting_coefficient_α_eV_Å": 0, "conduction_spin_splitting_meV": 0, "conduction_spin_splitting_coefficient_α_eV_Å": 0}, "ground_state": {"method": "r²SCAN", "program": "dft", "energy_above_hull_meV_per_atom": 51, "magnetic_order": "none"}, "notes_on_the_results": {"notes": ["Without the coupling, neither edge is a threefold level that lies clear of the other bands, so no split-off energy is given."]}, "run_times": {"this_property": ["r²SCAN+SOC single point with band energies (10 atoms, 54 k-points, with a search for the band edges over many further k-points): 14 s on 16 vCPUs (AMD EPYC)."]}}